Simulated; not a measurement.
{"formula": "MnPtCr2O8", "space_group": "Cmmm", "property": "magnetocrystalline anisotropy and orbital moments", "method": {"name": "r²SCAN with spin–orbit coupling, by second variation with a local stand-in for r²SCAN's exchange–correlation kernel in the spins' response", "program": "dft", "known_error": "On 20 ferromagnetic metals in our tests, given their measured structures and orders, it had the measured easy direction for 15 and the anisotropy constant within a factor of two for 10, but another order can reverse its sign."}, "notes": ["The finest k-mesh has 3,360 points, with 75 empty bands and a smearing of 0.1 eV.", "An element's sites are numbered as they come in the structure.", "The remaining notes are on the crystal's structure and ground state.", "r²SCAN+U can choose the wrong magnetic order, or give one to a crystal that really has none."], "caution": "The crystal's structure or ground state is in some doubt; see the notes after the results.", "structure": {"cell": {"a": 6.266, "b": 6.323, "c": 5.938}, "sites": [["Mn", "2a", 0, 0, 0], ["Pt", "2d", 0, 0, 0.5], ["Cr", "4l", 0, 0.5, 0.2449], ["O", "4g", 0.3032, 0, 0], ["O", "4h", 0.3102, 0, 0.5], ["O", "8n", 0, 0.1959, 0.2389]], "relaxed_in": "r²SCAN+U (U = 1.7 eV on Mn and 1 eV on Cr)", "starting_structure": "a calculated one from the Alexandria database"}, "values": {"anisotropy_constant_MJ_per_m3": null}, "ground_state": {"method": "r²SCAN+U", "program": "dft", "energy_above_hull_meV_per_atom": 11, "magnetic_order": "ferrimagnetic"}, "notes_on_the_results": {"notes": ["None of the figures below is given as a value, since it is an oxide or a halide that comes out as a metal, which is often false and then spoils the anisotropy.", "Spin–orbit coupling is added to the collinear state by second variation. In r²SCAN the spin moments within atomic spheres are Mn −2.34, Pt −0.12, Cr 1.88, O1 −0.08, O2 −0.12, O3 −0.07 μB. This calculation leaves out the U, so its moments and gap differ from the ground state's. The net spin moment gives μ₀M = 0.10 T. The magnetic atoms are taken to be those of Mn and Cr.", "The easiest direction comes out as c. Spins along b cost 0.020 meV per magnetic atom more, and along a, the hardest, 0.786. The barrier between the first two is K = 0.082 MJ/m³, to within about 0.028 from the k-points and their smearing.", "Orbital moments within atomic spheres, in second variation, with the spins along c and then along b, and positive where parallel to the atom's spin: Mn −0.014 and −0.018; Pt 0.023 and −0.023; Cr −0.034 and −0.037; O1 0.002 and 0.000; O2 0.011 and 0.002; O3 0.005 and 0.006 μB.", "In the calculated order, spins are parallel out to 3.03 Å, and opposed in all of the Cr–Mn pairs at 3.45 Å and in all at 3.48 Å. The real crystal's pattern can be another.", "The remaining notes are on the crystal's structure and ground state.", "The crystal comes out as a metal with its U, which suits insulators: a U favours moments, and an order of charges or orbitals that would open a gap can be missed."]}, "run_times": {"this_property": ["r²SCAN single point with force-theorem magnetic anisotropy, 2 runs (12 atoms, 420 k-points, spin-polarised): 46 s and 59 s (3,360-point k-mesh for the non-self-consistent bands) on 16 vCPUs (AMD EPYC).", "pymatgen, Ewald sums of magnetic dipoles: 2 s on 4 vCPUs (AMD EPYC).", "Together these used 28 vCPU-minutes."]}}